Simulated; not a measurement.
{"material": "amorphous SiO₂/largely crystalline HfO₂ with an oxide layer of 50% Gd and 50% Sm", "family": "dipole layers between amorphous silica and largely crystalline hafnia", "design": {"dopant": "Sm", "codopant": "Gd", "share": 50}, "added_cations_1e14_per_cm2": {"Gd": 3.63, "Sm": 3.63}, "method": "Learned potentials made this structure. NEP89 quenched the two films, and PET-MAD relaxed them, and then, with every mass set to 25 u, melted the middle of the stack at 5000 K, held it at 3200 K for 4.5 ps, cooled it to 1400 K in 9 ps and then to 100 K, and relaxed it. r²SCAN in VASP at 420 eV (PAW, Γ point, dipole correction) then relaxed it for up to 12 steps, towards 0.12 eV/Å. Atoms tagged 0 stayed where the potentials put them, and those tagged 2 moved as one body. A threshold shift is the vacuum step of a blank, which is the same stack with a layer of HfO₂, less this stack's. The learned potential is poor for open 4f shells, so it melted Y in place of Gd, and only the DFT relaxation tells the two apart. There Gd is trivalent, with its 4f electrons held in the core, so their levels are left out of the gap. The learned potential is poor for open 4f shells, so it melted Y in place of Sm, and only the DFT relaxation tells the two apart. There Sm is trivalent, with its 4f electrons held in the core, so their levels are left out of the gap. Our DFT code has no PAW file of Eu, Gd or Yb with 4f in the core, so VASP calculated these cells. The undoped ones are our DFT code's.", "check_against_measurements": "This method missed its check: for six elements, differences between mean shifts were 0.32 V off, where 0.25 was allowed and predicting no change gives 0.44. That supports a large change's direction, and not its size. The other quantities are unchecked. Measured with Gd alone, in other stacks: about −0.35 V from a cap of unknown dose, though +0.11 V without the gate's silicon overlayer (Caraveo-Frescas et al., Applied Physics Letters, 2012). No measured shift was compared for Sm.", "limits": "There is no silicon channel, gate metal or fixed charge, and the layer was put at the interface by hand. The potentials have no explicit long-range electrostatics. PET-MAD's energies favour large dipoles more than r²SCAN's do, so it probably exaggerates differences between layers. The slab's free faces can set its gap. The melt's height is fixed by an assumed volume for each oxide, which the added thickness mostly repeats.", "note": "This is one small glass. Its step scatters from glass to glass by 0.6 to 1.2 V, depending on the layer, so only the mean of many is a prediction. A state's shares are of its weight inside VASP's PAW spheres, and another division would give other shares.", "caution": "Some of these results are doubtful; see the notes after them.", "zero_of_the_shifts": "The blank only adds HfO₂ to HfO₂, which should shift nothing, yet its vacuum step lies 0.26 ± 0.05 V from that of the stack with no layer, for an unknown cause. So the zero of these shifts is unsure by about that much, and those from the blank were mostly more negative than the measured ones.", "threshold_shift_of_all_cells_V": {"mean": -0.564, "standard_error": 0.083, "cells": 127, "mean_from_the_stack_with_no_layer": -0.296}, "r2SCAN": {"vacuum_step_hafnia_less_silica_eV": -1.833, "slab_gap_eV": 3.362, "highest_filled_state_shares": {"Si": 0.01, "O": 0.96, "Hf": 0.01, "Gd": 0.01, "Sm": 0.02}, "lowest_empty_state_shares": {"Si": 0.0, "O": 0.15, "Hf": 0.85, "Gd": 0.0, "Sm": 0.0}, "threshold_shift_V": -0.188, "largest_force_left_eV_per_angstrom": 0.545, "dopants": {"Gd": {"effective_coordination_number": 5.03, "oxygen_bond_angstrom": 2.282, "share_of_its_oxygens_on_Si": 0.53, "share_of_its_oxygens_on_Hf": 0.41}, "Sm": {"effective_coordination_number": 4.93, "oxygen_bond_angstrom": 2.305, "share_of_its_oxygens_on_Si": 0.62, "share_of_its_oxygens_on_Hf": 0.25}}, "Si_O_Si_bridges": 41, "oxygens_on_one_Si": 14, "O_O_bonds": 0}, "structure_from_the_learned_potentials": {"cell_angstrom": [10.5, 10.5, 29.0], "elements": "Si O O Si O O Si O O O O O O O O O O O Si Si O Si O O O O Si Si O O Si O O Si Si O Si O Si Si O O O O Si Si O O O O O O O Si Si O O O Si Si Si O O Si O O O Si O O O Si O Hf Hf O Hf O O O Hf O O Hf O O O O O O Hf Hf Hf O O O O Hf O Hf Hf O O Hf Hf O O Hf O Hf Hf O Hf O Hf O Hf O O O O O Hf O O Hf O O O Hf O O O O O O O O O O O Hf O Hf O O Gd Gd O Sm O O Sm O Gd Gd O Sm O O O O Sm O", "tags": "11011001011100100110111101100100010001010000011110010010001101101000101011122212211221222112121122221112122112222112111122112212112121122122111211111111111111111111", "positions_angstrom": [[4.369, 9.737, 11.491], [3.721, 6.653, 9.669], [6.627, 9.704, 5.29], [9.848, 0.949, 10.962], [7.512, 4.322, 12.746], [6.718, 4.893, 7.484], [4.509, 2.993, 8.198], [5.9, 2.876, 8.973], [7.6, 8.615, 7.582], [0.1, 1.088, 12.363], [5.365, 5.657, 11.481], [7.02, 9.731, 9.817], [5.556, 5.339, 5.147], [1.045, 4.351, 5.808], [3.962, 9.952, 9.871], [8.348, 3.036, 8.148], [1.243, 9.675, 5.421], [7.318, 4.486, 10.219], [9.144, 0.776, 15.417], [0.204, 8.68, 6.198], [4.832, 8.163, 11.519], [7.185, 10.237, 11.364], [3.41, 9.848, 12.782], [0.91, 7.608, 10.103], [4.457, 6.346, 7.267], [8.231, 0.979, 11.274], [5.091, 6.954, 10.519], [7.862, 9.688, 6.367], [9.864, 2.401, 6.111], [0.295, 4.962, 10.135], [4.021, 10.445, 8.307], [7.293, 3.114, 5.699], [2.915, 6.08, 5.174], [0.723, 3.394, 9.752], [3.371, 5.82, 8.33], [4.822, 3.277, 6.618], [7.117, 3.914, 8.728], [8.962, 7.908, 9.574], [1.555, 5.878, 6.064], [6.37, 4.331, 11.563], [3.652, 4.265, 8.747], [3.831, 10.454, 5.187], [1.917, 5.953, 7.645], [3.85, 1.557, 8.396], [6.113, 4.17, 6.146], [0.705, 6.284, 11.049], [6.359, 7.207, 9.535], [10.22, 6.689, 12.311], [5.679, 0.177, 11.784], [1.891, 1.73, 6.04], [5.171, 9.845, 7.325], [2.023, 3.027, 10.613], [8.015, 0.734, 6.856], [0.844, 2.901, 6.544], [7.886, 5.075, 14.133], [9.223, 9.119, 5.689], [2.683, 10.059, 7.472], [0.941, 3.118, 8.158], [10.394, 8.668, 9.378], [7.457, 8.343, 9.15], [2.395, 0.167, 5.985], [9.489, 4.841, 14.34], [7.388, 6.615, 14.115], [8.362, 2.306, 6.677], [10.309, 10.131, 10.098], [4.749, 7.971, 5.268], [0.517, 7.113, 5.806], [4.431, 6.442, 5.653], [7.771, 9.065, 12.274], [0.293, 8.938, 7.805], [10.04, 2.373, 10.188], [5.069, 9.499, 5.726], [8.055, 8.744, 18.936], [6.394, 2.225, 19.661], [9.173, 0.163, 18.597], [3.761, 9.151, 22.033], [4.878, 7.403, 22.322], [6.243, 0.4, 23.795], [8.367, 0.548, 16.831], [3.759, 5.656, 22.034], [4.876, 0.402, 22.32], [7.453, 2.974, 17.92], [4.13, 3.458, 16.184], [7.542, 9.145, 23.423], [3.761, 2.154, 22.032], [10.449, 7.363, 20.112], [9.011, 5.649, 22.034], [6.287, 2.146, 21.836], [8.686, 0.396, 23.845], [7.66, 3.904, 20.188], [9.352, 7.383, 18.099], [2.293, 9.15, 23.427], [1.344, 5.65, 19.668], [3.437, 3.904, 23.846], [2.646, 8.982, 17.979], [5.059, 3.894, 20.02], [8.686, 3.894, 23.844], [4.876, 3.904, 22.32], [8.691, 7.398, 23.851], [7.538, 2.145, 23.421], [3.728, 0.315, 18.123], [8.165, 1.899, 14.689], [2.381, 0.393, 19.673], [2.29, 2.152, 23.422], [3.903, 7.397, 18.172], [0.994, 3.902, 23.796], [9.012, 9.145, 22.033], [1.353, 9.044, 19.684], [10.411, 5.534, 18.146], [10.13, 7.397, 22.325], [10.126, 3.897, 22.321], [1.041, 9.14, 21.843], [7.541, 5.646, 23.423], [5.113, 1.945, 18.067], [6.338, 9.347, 19.756], [3.442, 7.404, 23.853], [1.212, 2.14, 19.667], [7.877, 5.904, 18.486], [5.271, 5.574, 18.016], [4.539, 7.551, 16.196], [6.289, 9.144, 21.839], [6.249, 7.398, 23.796], [3.792, 3.912, 18.149], [2.383, 3.852, 19.773], [6.244, 3.9, 23.794], [2.29, 5.652, 23.426], [10.442, 0.315, 20.224], [1.037, 2.146, 21.838], [5.164, 9.293, 18.17], [9.054, 3.998, 18.709], [6.288, 5.647, 21.838], [1.597, 7.64, 14.73], [1.039, 5.646, 21.84], [10.406, 3.947, 20.23], [7.033, 4.517, 15.434], [3.436, 0.403, 23.845], [9.01, 2.145, 22.03], [3.417, 0.339, 16.063], [0.999, 7.397, 23.801], [0.995, 0.402, 23.796], [2.411, 2.224, 17.869], [6.366, 5.504, 19.742], [5.403, 7.391, 20.018], [10.126, 0.396, 22.321], [2.711, 5.663, 17.992], [10.061, 2.152, 18.441], [6.413, 2.543, 16.112], [3.238, 8.919, 14.807], [10.494, 9.147, 18.135], [3.222, 3.909, 12.003], [5.282, 3.218, 11.902], [2.031, 5.796, 11.927], [6.576, 6.56, 16.271], [5.09, 0.473, 20.196], [10.028, 2.703, 13.562], [2.323, 2.197, 15.648], [8.569, 7.476, 16.336], [8.967, 8.136, 13.668], [1.78, 3.593, 13.873], [2.536, 7.346, 19.893], [0.107, 1.618, 15.426], [9.375, 9.898, 14.687], [1.023, 5.816, 13.95], [7.588, 0.596, 19.738]]}, "structure_after_r2SCAN": {"cell_angstrom": [10.5, 10.5, 29.0], "elements": "Si O O Si O O Si O O O O O O O O O O O Si Si O Si O O O O Si Si O O Si O O Si Si O Si O Si Si O O O O Si Si O O O O O O O Si Si O O O Si Si Si O O Si O O O Si O O O Si O Hf Hf O Hf O O O Hf O O Hf O O O O O O Hf Hf Hf O O O O Hf O Hf Hf O O Hf Hf O O Hf O Hf Hf O Hf O Hf O Hf O O O O O Hf O O Hf O O O Hf O O O O O O O O O O O Hf O Hf O O Gd Gd O Sm O O Sm O Gd Gd O Sm O O O O Sm O", "tags": "11011001011100100110111101100100010001010000011110010010001101101000101011122212211221222112121122221112122112222112111122112212112121122122111211111111111111111111", "positions_angstrom": [[4.381, 9.793, 11.428], [3.772, 6.618, 9.686], [6.627, 9.704, 5.29], [9.805, 1.029, 10.898], [7.906, 4.538, 12.566], [6.718, 4.893, 7.484], [4.509, 2.993, 8.198], [5.878, 2.916, 9.023], [7.6, 8.615, 7.582], [-0.064, 1.042, 12.366], [5.499, 5.722, 11.467], [6.988, 9.764, 9.815], [5.556, 5.339, 5.147], [1.045, 4.351, 5.808], [3.974, 9.92, 9.83], [8.348, 3.036, 8.148], [1.243, 9.675, 5.421], [7.402, 4.541, 10.162], [9.141, 1.329, 15.029], [0.204, 8.68, 6.198], [4.882, 8.226, 11.517], [7.189, 10.426, 11.298], [3.302, 9.977, 12.595], [0.968, 7.755, 10.111], [4.457, 6.346, 7.267], [8.172, 1.196, 10.98], [5.14, 7.01, 10.516], [7.862, 9.688, 6.367], [9.864, 2.401, 6.111], [0.644, 5.034, 10.134], [4.021, 10.445, 8.307], [7.293, 3.114, 5.699], [2.915, 6.08, 5.174], [0.89, 3.429, 9.748], [3.371, 5.82, 8.33], [4.822, 3.277, 6.618], [7.117, 3.914, 8.728], [8.982, 8.003, 9.619], [1.555, 5.878, 6.064], [6.585, 4.45, 11.578], [3.652, 4.265, 8.747], [3.831, 10.454, 5.187], [1.917, 5.953, 7.645], [3.85, 1.557, 8.396], [6.113, 4.17, 6.146], [0.915, 6.405, 11.044], [6.384, 7.247, 9.513], [10.335, 6.598, 12.246], [5.656, 0.279, 11.732], [1.891, 1.73, 6.04], [5.171, 9.845, 7.325], [2.187, 2.912, 10.519], [8.015, 0.734, 6.856], [0.844, 2.901, 6.544], [8.095, 5.397, 13.948], [9.223, 9.119, 5.689], [2.683, 10.059, 7.472], [0.941, 3.118, 8.158], [10.409, 8.754, 9.374], [7.474, 8.393, 9.156], [2.395, 0.167, 5.985], [9.62, 5.087, 14.415], [7.611, 6.913, 13.712], [8.362, 2.306, 6.677], [10.304, 10.276, 9.977], [4.749, 7.971, 5.268], [0.517, 7.113, 5.806], [4.431, 6.442, 5.653], [7.925, 9.448, 12.302], [0.293, 8.938, 7.805], [10.125, 2.599, 10.389], [5.069, 9.499, 5.726], [8.055, 9.256, 18.387], [6.4, 2.741, 19.11], [9.139, 0.649, 18.046], [3.775, 9.645, 21.461], [4.892, 7.897, 21.75], [6.257, 0.894, 23.222], [8.182, 1.258, 16.392], [3.774, 6.15, 21.461], [4.89, 0.896, 21.747], [7.388, 3.526, 17.438], [3.909, 4.039, 15.678], [7.556, 9.639, 22.85], [3.775, 2.648, 21.459], [10.423, 7.854, 19.566], [9.025, 6.143, 21.461], [6.302, 2.64, 21.263], [8.7, 0.89, 23.272], [7.673, 4.402, 19.667], [9.357, 7.873, 17.602], [2.307, 9.644, 22.854], [1.316, 6.123, 19.118], [3.451, 4.398, 23.273], [2.642, 9.477, 17.471], [5.067, 4.37, 19.504], [8.7, 4.388, 23.271], [4.89, 4.398, 21.747], [8.705, 7.892, 23.278], [7.552, 2.639, 22.848], [3.755, 0.808, 17.702], [8.155, 2.253, 14.099], [2.355, 0.86, 19.197], [2.304, 2.646, 22.849], [3.867, 7.854, 17.74], [1.008, 4.396, 23.223], [9.027, 9.639, 21.461], [1.332, 9.552, 19.135], [10.397, 6.024, 17.597], [10.144, 7.891, 21.753], [10.14, 4.391, 21.748], [1.056, 9.635, 21.27], [7.555, 6.14, 22.85], [5.076, 2.469, 17.542], [6.344, 9.832, 19.198], [3.456, 7.898, 23.28], [1.188, 2.628, 19.13], [7.872, 6.43, 17.98], [5.208, 6.061, 17.536], [4.317, 7.94, 15.726], [6.303, 9.638, 21.266], [6.263, 7.892, 23.224], [3.76, 4.393, 17.627], [2.358, 4.351, 19.237], [6.258, 4.394, 23.222], [2.304, 6.146, 22.853], [10.405, 0.802, 19.66], [1.052, 2.64, 21.265], [5.167, 9.733, 17.627], [9.034, 4.492, 18.159], [6.303, 6.141, 21.265], [1.124, 8.154, 14.486], [1.053, 6.14, 21.268], [10.398, 4.455, 19.671], [6.99, 4.918, 15.086], [3.451, 0.897, 23.272], [9.024, 2.639, 21.458], [3.461, 0.812, 15.67], [1.013, 7.891, 23.228], [1.009, 0.896, 23.223], [2.413, 2.653, 17.442], [6.367, 5.974, 19.202], [5.393, 7.874, 19.492], [10.141, 0.89, 21.748], [2.658, 6.157, 17.48], [10.03, 2.645, 17.929], [6.459, 2.858, 15.575], [2.925, 9.329, 14.652], [10.479, 9.645, 17.606], [3.421, 4.107, 11.779], [5.569, 3.34, 12.095], [2.281, 6.121, 11.924], [6.497, 7.097, 15.722], [5.073, 0.943, 19.615], [9.989, 3.128, 12.915], [2.234, 2.555, 15.2], [8.568, 8.023, 15.862], [9.384, 8.518, 13.636], [1.767, 3.764, 13.391], [2.498, 7.837, 19.368], [0.013, 2.246, 15.046], [9.544, 10.348, 14.748], [1.195, 6.01, 14.018], [7.56, 1.084, 19.18]]}, "notes_on_the_results": {"known_limit": "Where our DFT code holds a lanthanide's 4f shell in the core, it uses pslibrary's PAW files with an added f projector. That projector was set by agreement with VASP, so a repeat in VASP isn't wholly independent. "}, "run_times": ["melt and quench of 2 cells with the learned potential PET-MAD, 64 runs (164 atoms): 3,923 to 6,856 s each on 4 vCPUs (AMD EPYC).", "r²SCAN relaxation in VASP, 127 runs (164 atoms): 1,276 to 7,498 s each on 16 vCPUs (AMD EPYC, Intel Xeon).", "HSE06 single point in VASP, 4 runs (164 atoms): 1,474 to 2,266 s each on 16 vCPUs (AMD EPYC)."]}